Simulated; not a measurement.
{"material": "amorphous SiO₂/largely crystalline HfO₂ with an oxide layer of 75% Ga and 25% Ge", "family": "dipole layers between amorphous silica and largely crystalline hafnia", "design": {"dopant": "Ge", "codopant": "Ga", "share": 75}, "added_cations_1e14_per_cm2": {"Ga": 5.44, "Ge": 1.81}, "method": "Learned potentials made this structure. NEP89 quenched the two films, and PET-MAD relaxed them, and then, with every mass set to 25 u, melted the middle of the stack at 5000 K, held it at 3200 K for 4.5 ps, cooled it to 1400 K in 9 ps and then to 100 K, and relaxed it. r²SCAN at 500 eV (PAW, Γ point, dipole correction) then relaxed it for up to 12 steps, towards 0.12 eV/Å. Atoms tagged 0 stayed where the potentials put them, and those tagged 2 moved as one body. The undoped stacks' and crystalline oxides' values were calculated beforehand in the DFT code, with the same PAW files. A threshold shift is the vacuum step of a blank, which is the same stack with a layer of HfO₂, less this stack's.", "check_against_measurements": "This method missed its check: for six elements, differences between mean shifts were 0.32 V off, where 0.25 was allowed and predicting no change gives 0.44. That supports a large change's direction, and not its size. The other quantities are unchecked. No measured shift was compared for Ga. No measured shift was compared for Ge.", "limits": "There is no silicon channel, gate metal or fixed charge, and the layer was put at the interface by hand. The potentials have no explicit long-range electrostatics. PET-MAD's energies favour large dipoles more than r²SCAN's do, so it probably exaggerates differences between layers. The slab's free faces can set its gap. The melt's height is fixed by an assumed volume for each oxide, which the added thickness mostly repeats.", "note": "This is one small glass. Its step scatters from glass to glass by 0.6 to 1.2 V, depending on the layer, so only the mean of many is a prediction. A state's shares are as the DFT code divides it among the atoms, and another division would give other shares.", "zero_of_the_shifts": "The blank only adds HfO₂ to HfO₂, which should shift nothing, yet its vacuum step lies 0.26 ± 0.05 V from that of the stack with no layer, for an unknown cause. So the zero of these shifts is unsure by about that much, and those from the blank were mostly more negative than the measured ones.", "threshold_shift_of_all_cells_V": {"mean": 0.175, "standard_error": 0.072, "cells": 128, "mean_from_the_stack_with_no_layer": 0.44}, "r2SCAN": {"vacuum_step_hafnia_less_silica_eV": -0.365, "slab_gap_eV": 3.394, "highest_filled_state_shares": {"O": 0.95, "Si": 0.0, "Hf": 0.05, "Ge": 0.0, "Ga": 0.0}, "lowest_empty_state_shares": {"O": 0.59, "Si": 0.04, "Hf": 0.08, "Ge": 0.05, "Ga": 0.23}, "threshold_shift_V": -1.194, "largest_force_left_eV_per_angstrom": 0.07, "dopants": {"Ga": {"effective_coordination_number": 4.11, "oxygen_bond_angstrom": 1.872, "share_of_its_oxygens_on_Si": 0.25, "share_of_its_oxygens_on_Hf": 0.55}, "Ge": {"effective_coordination_number": 4.3, "oxygen_bond_angstrom": 1.782, "share_of_its_oxygens_on_Si": 0.22, "share_of_its_oxygens_on_Hf": 0.56}}, "Si_O_Si_bridges": 43, "oxygens_on_one_Si": 10, "O_O_bonds": 0}, "structure_from_the_learned_potentials": {"cell_angstrom": [10.5, 10.5, 29.0], "elements": "O O Si O O O O Si Si O O Si O O O Si O O Si Si Si O O Si O O O Si O O Si Si O O O O O Si Si O O O Si Si O O Si O O Si O O O O O O O O O Si O Si Si O O O O Si Si O O Si O Hf O Hf O Hf Hf O O Hf Hf O O O O Hf O O O O O O O Hf O Hf O Hf O Hf O O Hf O O Hf O O O Hf O Hf O O O O O Hf O O O Hf O O O O Hf Hf O Hf Hf Hf O O O Hf O O O O O Hf O O Ge O O O O O Ga Ga Ge Ga O O O O Ga Ga O O Ga", "tags": "011101000101001110010010000011001100010010101110111010100001101011110111112211121121222211222112111112122111222222221111121112121221121222211222111111111111111111111", "positions_angstrom": [[2.293, 9.936, 7.357], [7.932, 0.484, 10.044], [7.074, 7.685, 12.423], [2.517, 5.652, 10.88], [10.026, 10.475, 7.562], [0.024, 5.412, 12.027], [7.614, 9.796, 6.253], [3.198, 8.731, 6.762], [0.568, 2.601, 8.83], [10.365, 1.676, 16.879], [9.346, 1.275, 5.465], [4.272, 10.361, 11.964], [1.461, 1.271, 8.838], [9.196, 4.045, 5.597], [5.658, 3.105, 12.548], [6.744, 6.143, 9.927], [8.634, 7.135, 12.419], [6.15, 9.936, 8.409], [1.002, 10.329, 8.256], [6.721, 3.883, 11.635], [3.392, 6.002, 7.639], [3.493, 7.612, 7.915], [7.877, 4.644, 12.613], [0.441, 7.893, 5.962], [5.853, 1.203, 6.447], [0.282, 7.858, 7.604], [1.754, 5.787, 7.705], [6.083, 5.442, 6.904], [8.313, 5.683, 10.266], [5.497, 0.227, 10.938], [0.398, 6.431, 8.414], [9.341, 2.633, 6.386], [5.938, 4.949, 10.708], [3.655, 3.354, 10.881], [2.081, 8.043, 5.69], [0.166, 2.857, 7.288], [4.703, 9.292, 6.281], [2.9, 4.379, 9.915], [6.062, 10.117, 6.792], [10.09, 9.16, 5.381], [3.377, 3.534, 13.663], [6.029, 2.026, 8.908], [2.416, 6.924, 15.993], [9.2, 10.286, 6.157], [0.968, 9.417, 9.64], [1.473, 3.786, 9.443], [1.63, 9.315, 11.118], [9.614, 5.577, 7.818], [9.262, 1.462, 12.202], [4.057, 2.853, 12.346], [9.822, 2.391, 9.793], [6.267, 6.156, 8.347], [6.242, 6.726, 13.439], [4.55, 5.86, 6.437], [3.232, 9.541, 11.033], [10.116, 6.56, 5.45], [7.469, 5.895, 6.131], [5.995, 3.833, 6.908], [8.076, 2.392, 7.365], [6.356, 0.536, 9.6], [3.641, 1.307, 12.408], [9.087, 5.544, 6.242], [8.707, 1.731, 10.722], [3.85, 4.76, 8.608], [1.394, 7.859, 11.856], [3.602, 6.139, 15.255], [6.539, 7.502, 10.848], [1.135, 6.382, 11.283], [6.465, 2.39, 7.39], [7.588, 2.873, 10.807], [0.302, 6.679, 9.94], [8.944, 5.698, 11.783], [4.484, 10.067, 17.596], [8.049, 0.708, 19.571], [4.61, 0.588, 21.61], [8.102, 1.849, 23.188], [9.997, 6.381, 17.75], [9.525, 8.544, 18.447], [4.29, 9.921, 15.383], [6.348, 3.0, 23.617], [3.04, 8.452, 16.125], [0.452, 10.456, 16.232], [9.848, 4.435, 22.086], [9.365, 8.694, 16.15], [4.609, 5.837, 21.604], [9.855, 0.559, 23.563], [1.099, 0.593, 21.605], [4.604, 7.097, 23.186], [5.944, 4.146, 15.062], [7.633, 7.542, 18.525], [9.858, 8.25, 23.615], [8.105, 8.565, 21.802], [4.607, 8.564, 21.797], [3.15, 10.006, 19.866], [4.842, 7.622, 18.412], [4.603, 1.85, 23.189], [9.42, 2.064, 19.426], [4.374, 6.06, 19.551], [2.281, 0.352, 15.561], [6.134, 3.39, 18.471], [1.282, 4.02, 18.098], [1.1, 1.85, 23.187], [8.609, 5.706, 15.279], [1.099, 3.317, 21.796], [1.101, 7.1, 23.182], [8.061, 10.081, 17.872], [2.845, 4.67, 19.859], [1.063, 5.979, 19.353], [6.359, 0.559, 23.56], [4.602, 3.311, 21.794], [2.851, 5.808, 23.548], [9.855, 9.687, 22.089], [8.098, 5.843, 21.605], [2.85, 4.43, 22.083], [8.099, 3.316, 21.798], [1.094, 5.84, 21.602], [4.029, 2.303, 18.763], [2.691, 7.286, 19.877], [2.242, 6.615, 17.601], [7.917, 9.826, 14.756], [0.936, 9.271, 17.834], [2.852, 8.247, 23.614], [6.586, 2.183, 17.052], [6.265, 9.025, 17.942], [9.968, 4.63, 19.872], [6.353, 5.808, 23.562], [9.971, 7.215, 19.948], [6.352, 8.249, 23.619], [2.955, 8.706, 18.366], [6.358, 9.683, 22.091], [8.11, 0.592, 21.607], [9.88, 3.266, 18.073], [8.335, 5.86, 19.441], [6.351, 4.434, 22.088], [4.534, 1.421, 15.068], [9.85, 3.001, 23.615], [2.852, 0.558, 23.556], [8.104, 7.097, 23.19], [2.851, 2.999, 23.614], [4.497, 9.616, 13.386], [9.532, 9.822, 19.964], [1.104, 8.567, 21.792], [9.849, 5.809, 23.558], [2.855, 9.683, 22.089], [7.294, 9.159, 13.025], [1.015, 6.865, 15.216], [3.02, 3.606, 18.115], [1.039, 2.196, 13.921], [6.243, 9.237, 15.833], [4.507, 4.685, 17.946], [6.315, 5.09, 19.872], [6.201, 9.928, 19.815], [7.122, 5.451, 14.388], [9.847, 6.817, 15.93], [0.138, 0.966, 13.135], [4.099, 4.464, 15.158], [7.416, 1.144, 14.558], [1.047, 10.441, 12.092], [9.959, 10.412, 14.402], [8.054, 4.255, 18.115], [2.646, 2.072, 14.861], [4.607, 0.711, 19.678], [3.035, 3.346, 16.25], [6.373, 1.974, 19.795], [6.196, 2.225, 15.307]]}, "structure_after_r2SCAN": {"cell_angstrom": [10.5, 10.5, 29.0], "elements": "O O Si O O O O Si Si O O Si O O O Si O O Si Si Si O O Si O O O Si O O Si Si O O O O O Si Si O O O Si Si O O Si O O Si O O O O O O O O O Si O Si Si O O O O Si Si O O Si O Hf O Hf O Hf Hf O O Hf Hf O O O O Hf O O O O O O O Hf O Hf O Hf O Hf O O Hf O O Hf O O O Hf O Hf O O O O O Hf O O O Hf O O O O Hf Hf O Hf Hf Hf O O O Hf O O O O O Hf O O Ge O O O O O Ga Ga Ge Ga O O O O Ga Ga O O Ga", "tags": "011101000101001110010010000011001100010010101110111010100001101011110111112211121121222211222112111112122111222222221111121112121221121222211222111111111111111111111", "positions_angstrom": [[2.293, 9.936, 7.357], [7.885, 0.537, 10.059], [7.02, 7.805, 12.358], [2.484, 5.654, 10.887], [10.026, 10.475, 7.562], [-0.033, 5.478, 12.046], [7.614, 9.796, 6.253], [3.198, 8.731, 6.762], [0.568, 2.601, 8.83], [10.136, 1.966, 16.705], [9.346, 1.275, 5.465], [4.179, 10.436, 11.906], [1.461, 1.271, 8.838], [9.196, 4.045, 5.597], [5.642, 3.117, 12.498], [6.725, 6.21, 9.925], [8.57, 7.221, 12.402], [6.15, 9.936, 8.409], [1.002, 10.329, 8.256], [6.687, 3.949, 11.606], [3.392, 6.002, 7.639], [3.493, 7.612, 7.915], [7.815, 4.714, 12.6], [0.441, 7.893, 5.962], [5.853, 1.203, 6.447], [0.282, 7.858, 7.604], [1.754, 5.787, 7.705], [6.083, 5.442, 6.904], [8.286, 5.757, 10.267], [5.429, 0.252, 10.901], [0.398, 6.431, 8.414], [9.341, 2.633, 6.386], [5.894, 5.05, 10.729], [3.69, 3.368, 10.794], [2.081, 8.043, 5.69], [0.166, 2.857, 7.288], [4.703, 9.292, 6.281], [2.88, 4.4, 9.905], [6.062, 10.117, 6.792], [10.09, 9.16, 5.381], [3.314, 3.706, 13.506], [6.029, 2.026, 8.908], [2.207, 7.145, 15.816], [9.2, 10.286, 6.157], [0.909, 9.413, 9.619], [1.457, 3.796, 9.437], [1.545, 9.348, 11.107], [9.614, 5.577, 7.818], [9.152, 1.618, 12.169], [4.032, 2.915, 12.287], [9.806, 2.391, 9.759], [6.267, 6.156, 8.347], [6.154, 6.865, 13.356], [4.55, 5.86, 6.437], [3.13, 9.627, 10.984], [10.116, 6.56, 5.45], [7.469, 5.895, 6.131], [5.995, 3.833, 6.908], [8.076, 2.392, 7.365], [6.322, 0.544, 9.596], [3.56, 1.387, 12.333], [9.087, 5.544, 6.242], [8.637, 1.826, 10.675], [3.85, 4.76, 8.608], [1.367, 7.889, 11.847], [3.388, 6.373, 15.046], [6.516, 7.603, 10.776], [1.109, 6.405, 11.299], [6.465, 2.39, 7.39], [7.566, 3.016, 10.698], [0.304, 6.681, 9.934], [8.89, 5.774, 11.796], [4.243, 10.32, 17.416], [7.753, 0.994, 19.361], [4.3, 0.892, 21.409], [7.792, 2.153, 22.988], [9.784, 6.64, 17.589], [9.254, 8.807, 18.284], [4.081, 10.132, 15.28], [6.038, 3.304, 23.417], [2.791, 8.683, 15.967], [0.252, 10.739, 16.138], [9.538, 4.739, 21.886], [9.127, 8.883, 16.002], [4.299, 6.141, 21.404], [9.545, 0.863, 23.362], [0.788, 0.897, 21.405], [4.294, 7.401, 22.986], [5.757, 4.339, 14.971], [7.367, 7.789, 18.319], [9.547, 8.554, 23.415], [7.795, 8.869, 21.602], [4.297, 8.868, 21.597], [2.876, 10.308, 19.653], [4.576, 7.888, 18.248], [4.293, 2.153, 22.988], [9.078, 2.377, 19.196], [4.075, 6.328, 19.352], [2.072, 0.605, 15.47], [5.847, 3.662, 18.292], [0.991, 4.28, 17.894], [0.789, 2.154, 22.987], [8.489, 5.814, 15.19], [0.789, 3.621, 21.596], [0.791, 7.404, 22.982], [7.798, 10.338, 17.665], [2.549, 4.94, 19.653], [0.769, 6.249, 19.164], [6.048, 0.863, 23.36], [4.292, 3.615, 21.594], [2.541, 6.112, 23.348], [9.545, 9.991, 21.889], [7.788, 6.147, 21.405], [2.54, 4.734, 21.883], [7.789, 3.62, 21.598], [0.783, 6.144, 21.402], [3.744, 2.581, 18.55], [2.396, 7.567, 19.688], [2.035, 6.816, 17.418], [7.736, 10.006, 14.683], [0.68, 9.502, 17.698], [2.542, 8.551, 23.414], [6.422, 2.402, 16.948], [6.014, 9.267, 17.786], [9.672, 4.906, 19.669], [6.042, 6.112, 23.361], [9.652, 7.489, 19.777], [6.042, 8.553, 23.419], [2.688, 8.968, 18.204], [6.048, 9.987, 21.891], [7.8, 0.896, 21.407], [9.574, 3.577, 17.857], [8.03, 6.13, 19.268], [6.04, 4.738, 21.888], [4.359, 1.624, 14.953], [9.54, 3.305, 23.415], [2.542, 0.862, 23.356], [7.794, 7.401, 22.99], [2.541, 3.303, 23.413], [4.387, 9.704, 13.322], [9.23, 10.121, 19.766], [0.794, 8.871, 21.592], [9.538, 6.113, 23.358], [2.545, 9.987, 21.888], [7.224, 9.289, 12.93], [0.812, 7.08, 15.029], [2.73, 3.891, 17.926], [0.986, 2.371, 13.671], [6.022, 9.436, 15.693], [4.234, 4.949, 17.738], [6.005, 5.354, 19.682], [5.924, 10.208, 19.624], [6.989, 5.585, 14.323], [9.664, 7.038, 15.771], [0.044, 1.092, 13.041], [3.919, 4.705, 15.012], [7.24, 1.324, 14.456], [0.89, 10.457, 12.054], [9.804, 10.623, 14.325], [7.743, 4.562, 17.926], [2.496, 2.296, 14.742], [4.331, 1.019, 19.491], [2.796, 3.613, 16.067], [6.049, 2.253, 19.628], [6.03, 2.414, 15.201]]}, "run_times": ["melt and quench of 2 cells with the learned potential PET-MAD, 64 runs (165 atoms): 2,608 to 5,691 s each on 4 vCPUs (AMD EPYC, Intel Xeon).", "r²SCAN relaxation, 128 runs (165 atoms): 103 to 816 s each on 16 vCPUs (AMD EPYC, Intel Xeon).", "HSE06 single point, 4 runs (165 atoms): 396 to 759 s each on 16 vCPUs (AMD EPYC)."]}